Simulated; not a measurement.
{"formula": "SrZnCo(PO4)2", "space_group": "P-1", "property": "orbital make-up of the electronic states", "method": {"name": "r²SCAN+U (U = 2.3 eV on Co), with Löwdin's projections of the states", "program": "our DFT code", "known_error": "In our tests on eleven compounds of Cr to Ni, VASP's U, which acts on other orbitals than our DFT code's, gave the d states 1 to 9 points more of the valence edge, in one made the lowest empty state another band's, and moved the d states' centre up by up to 0.4 eV and the anion's p down by up to 0.6 in the five where those were compared, while another choice of orbitals often changes a share by 10 to 60% of itself."}, "notes": ["Our DFT code projects the states on free atoms' orbitals, made orthogonal by Löwdin's method, and our own script averages over energy, so counts and shares are approximate.", "A shell's centre is the mean energy of the middle 80% of its filled states, over all its element's atoms, and its marks are the means around their 10% and 90% points. Its count includes its share of the bonds, so a formally empty shell has one too.", "What a shell has below the lowest energy that is counted, as in the 2s bands of N, O and F, is left out, so its count can be short.", "In our tests against measurement (in arXiv:1505.05245 and arXiv:2007.11150), r²SCAN put the d states of Zn and Cd 1.6 to 3.2 eV too high.", "Energies are from the valence-band top, and states are counted down to −12 eV, or −17 for Zn 3d. A shell may have gaps between its marks, so its centre is a mean and needn't be a level. Weight in a distant band can pull a mark far out, and the centre too.", "The U lowers the filled states of the shell that it acts on and raises the empty ones, so these figures depend on its size.", "The shares of the highest filled and the lowest empty state are means over any states that are degenerate with them. Those within 0.3 eV can differ, since a flatter band nearby can outweigh that state.", "The rest of the states lies in shells that aren't named, such as most elements' outer s, or in no orbital, as between the atoms. Most metals' empty p shells aren't projected on, so their neighbours' counts and shares take in part of that weight.", "The empty d shell of Sr is projected on for the shares, and not for the counts.", "The d shell of Sr is wide enough to take in part of the neighbours' states, so its weight in the filled states can be too high.", "The remaining notes are on the crystal's structure and ground state.", "In our tests on oxides, the gap in r²SCAN with a U missed measured ones by 0.5 eV on average, and was about as often too wide as too narrow.", "r²SCAN+U can choose the wrong magnetic order, or give one to a crystal that really has none."], "caution": "The crystal's structure or ground state is in some doubt; see the notes after the results.", "structure": {"cell": {"a": 5.443, "b": 6.843, "c": 9.306, "alpha": 110.42, "beta": 101.87, "gamma": 98.04}, "sites": [["Sr", "2i", 0.2428, 0.2981, 0.0498], ["Zn", "2i", 0.0114, 0.1137, 0.3586], ["Co", "2i", 0.3628, 0.6502, 0.4417], ["P", "2i", 0.1594, 0.4776, 0.6994], ["P", "2i", 0.3977, 0.922, 0.2323], ["O", "2i", 0.0067, 0.2449, 0.5837], ["O", "2i", 0.0468, 0.3852, 0.3106], ["O", "2i", 0.1992, 0.9469, 0.1014], ["O", "2i", 0.2608, 0.5034, 0.8701], ["O", "2i", 0.3275, 0.0278, 0.7865], ["O", "2i", 0.336, 0.6978, 0.2334], ["O", "2i", 0.3736, 0.0869, 0.3929], ["O", "2i", 0.3818, 0.5487, 0.6345]], "relaxed_in": "r²SCAN+U (U = 2.3 eV on Co)", "starting_structure": "a calculated one from the Materials Project"}, "values": {"filled_shells": {"Zn 3d": {"electrons_per_atom": 9.9, "centre_eV": -4.8, "lower_mark_eV": -6.3, "upper_mark_eV": -2.8}, "Co 3d": {"electrons_per_atom": 7.2, "centre_eV": -2.4, "lower_mark_eV": -5.4, "upper_mark_eV": -0.3}, "P 3p": {"electrons_per_atom": 1.0, "centre_eV": -5.62, "lower_mark_eV": -6.9, "upper_mark_eV": -2.9}, "O 2p": {"electrons_per_atom": 5.1, "centre_eV": -3.43, "lower_mark_eV": -6.9, "upper_mark_eV": -1.0}}, "shares_within_0.3_eV_of_the_valence_band_top_percent": {"Co 3d": 63, "O 2p": 35, "Zn 3d": 1, "the rest": 1}, "shares_within_0.3_eV_of_the_conduction_band_bottom_percent": {"Co 3d": 94, "O 2p": 3, "the rest": 2}, "shares_of_the_highest_filled_state_percent": {"Co 3d": 63, "O 2p": 35, "the rest": 1}, "shares_of_the_lowest_empty_state_percent": {"Co 3d": 94, "O 2p": 3, "the rest": 2}}, "ground_state": {"method": "r²SCAN+U", "program": "our DFT code", "energy_above_hull_meV_per_atom": 10, "magnetic_order": "antiferromagnetic"}, "notes_on_the_results": {"notes": ["The remaining notes are on the crystal's structure and ground state.", "The electrons with a U may settle in several states, and this is the lowest that a search found in this cell."]}, "run_times": {"this_property": ["Our DFT code, r²SCAN+U single point with density of states, 2 runs (52 atoms, 36 k-points, 7×7×7 k-mesh for the density of states, spin-polarised): 4.9 to 6.5 min each on 16 vCPUs (AMD EPYC).", "Of these, the runs added for the analysis of the shells (methods run: r²SCAN+U) used 79 vCPU-minutes.", "Of these, the runs added for the analysis of the band edges (methods run: r²SCAN+U) used 1.7 vCPU-hours.", "A calculation may also rest on runs that weren't added for it."]}}